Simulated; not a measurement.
{"formula": "C4H4IN3", "space_group": "Cmce", "property": "spin–orbit splittings at the band edges", "method": {"name": "r²SCAN with spin–orbit coupling", "program": "dft", "known_error": "In our tests on 11 semiconductors with no atom heavier than tellurium, r²SCAN's split-off energies were typically 5% under the measured ones (in Carrier and Wei, arXiv:cond-mat/0403409), while its gaps are usually too narrow, and its spin splittings have had only one test against measurement (Sakano et al., arXiv:1205.3005)."}, "notes": ["The bands, and so the gap, were made self-consistent with spin–orbit coupling, with no atom moved.", "The crystal has an inversion, which with time reversal keeps every level twofold, so no band's spins are split.", "Coordinates of k are in the reciprocal axes of the conventional cell.", "The remaining notes are on the crystal's structure and ground state.", "In a crystal of molecules, the gap in r²SCAN+rVV10 was typically 35 to 45% narrower than by G₀W₀ in our tests."], "structure": {"cell": {"a": 7.794, "b": 8.217, "c": 17.863}, "sites": [["C", "8f", 0, 0.0714, 0.1463], ["C", "8f", 0, 0.1796, 0.9493], ["C", "16g", 0.1523, -0.0052, 0.8805], ["H", "16g", 0.1129, 0.1606, 0.5201], ["H", "16g", 0.2241, 0.0542, 0.3637], ["N", "8f", 0, 0.1904, 0.4947], ["N", "16g", 0.154, 0.1193, 0.9277], ["I", "8f", 0, 0.2664, 0.2211]], "relaxed_in": "r²SCAN+rVV10", "starting_structure": "a measured one from the Crystallography Open Database"}, "values": {"r²SCAN_gap_without_the_coupling_eV": 2.75, "r²SCAN_gap_with_the_coupling_eV": 2.7, "valence_top_at": "zone-boundary point k = (0, 1, 0)", "conduction_bottom_at": "zone-boundary point k = (0, 1, 0)", "valence_spin_splitting_meV": 0, "valence_spin_splitting_coefficient_α_eV_Å": 0, "conduction_spin_splitting_meV": 0, "conduction_spin_splitting_coefficient_α_eV_Å": 0}, "ground_state": {"method": "r²SCAN+rVV10", "program": "dft", "energy_above_hull_meV_per_atom": 257, "magnetic_order": "none"}, "notes_on_the_results": {"notes": ["Without the coupling, neither edge is a threefold level that lies clear of the other bands, so no split-off energy is given.", "The remaining notes are on the crystal's structure and ground state.", "Its volume ends 6% smaller than in the measured structure from which it began. The calculation leaves out thermal and zero-point expansion."]}, "run_times": {"this_property": ["r²SCAN single point (48 atoms, 16 k-points): 16 s on 4 vCPUs (Intel Xeon).", "r²SCAN single point (48 atoms, 100 k-points): 27 s on 16 vCPUs (Intel Xeon).", "r²SCAN single point with band energies, 2 runs (48 atoms, 16 k-points): 8 s (bands at 17 k-points) and 10 s (bands at 34 k-points) on 16 vCPUs (AMD EPYC).", "r²SCAN+SOC single point with band energies (48 atoms, 16 k-points, with a search for the band edges over many further k-points): 13 s on 16 vCPUs (AMD EPYC).", "Together these used 17 vCPU-minutes."]}}